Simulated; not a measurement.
{"formula": "Cu2Au3", "space_group": "C2/m", "property": "orbital make-up of the electronic states", "method": {"name": "r²SCAN, with Löwdin's projections of the states", "program": "our DFT code", "known_error": "In our tests on 61 crystals, our DFT code and VASP agreed within 0.05 eV on a centre and 1 point on a share nine times in ten, but another choice of orbitals often changes a share by 10 to 60% of itself, and typically moves a centre by 0.1 eV, or by 0.3 for an early metal's d and 0.7 for a metal's p."}, "notes": ["Our DFT code projects the states on free atoms' orbitals, made orthogonal by Löwdin's method, and our own script averages over energy, so counts and shares are approximate.", "A shell's centre is the mean energy of the middle 80% of its filled states, over all its element's atoms, and its marks are the means around their 10% and 90% points. Its count includes its share of the bonds, so a formally empty shell has one too.", "Energies are from the Fermi level, and states are counted down to −12 eV. A shell may have gaps between its marks, so its centre is a mean and needn't be a level. Weight in a distant band can pull a mark far out, and the centre too.", "Densities of states are of both spins, and are converged to about 5%, except beside narrow peaks and in dips. Those at the Fermi level are averaged over about 0.1 eV, so beside a steep edge they take in its tail.", "These states are calculated without spin–orbit coupling, which would split Au 5d."], "caution": "Some of these results are doubtful; see the notes after them.", "values": {"filled_shells": {"Cu 3d": {"electrons_per_atom": 9.8, "centre_eV": -2.46, "lower_mark_eV": -4.3, "upper_mark_eV": -1.7}, "Au 5d": {"electrons_per_atom": 9.8, "centre_eV": -4.66, "lower_mark_eV": -6.5, "upper_mark_eV": -2.3}}, "states_at_the_fermi_level_per_eV_per_atom": 0.28, "mean_states_per_eV_per_atom_in_ranges_from_the_fermi_level": {"−1.5 to 0 eV": 0.31, "−0.3 to 0 eV": 0.28, "0 to 0.3 eV": 0.27, "0 to 1.5 eV": 0.26}, "shares_at_the_fermi_level_percent": {"Au 5d": 17, "Cu 3d": 16, "the rest": 67}, "states_at_the_fermi_level_per_eV_per_atom_of_its_element": {"Cu 3d": 0.11, "Au 5d": 0.08}}, "structure": {"cell": {"a": 8.506, "b": 4, "c": 5.944, "beta": 131.05}, "sites": [["Cu", "4i", 0.4082, 0, 0.2113], ["Au", "2a", 0, 0, 0], ["Au", "4i", 0.2044, 0, 0.6239]], "relaxed_in": "r²SCAN", "starting_structure": "a calculated one from the Alexandria database"}, "ground_state": {"method": "r²SCAN", "program": "our DFT code", "energy_above_hull_meV_per_atom": 23, "magnetic_order": "none"}, "notes_on_the_results": {"notes": ["Within 1.5 eV of the Fermi level the density of states, per eV and atom and averaged over about 0.1 eV, is highest (0.63) at the lower end of that range. Within 1.5 eV of the Fermi level it is lowest (0.22) at the upper end of that range.", "The rest of the states lies in shells that aren't named, such as most elements' outer s, or in no orbital, as between the atoms. At the Fermi level it is so large that the named shells are a poor description. Most metals' empty p shells aren't projected on, so their neighbours' counts and shares take in part of that weight.", "The remaining notes are on the crystal's structure and ground state.", "Another structure of this formula, one from Alexandria in space group I4/mmm, lies 23 meV per atom below the crystal."]}, "run_times": {"this_property": ["Our DFT code, r²SCAN single point with density of states (5 atoms, 11×11×11 k-mesh, 19×19×19 k-mesh for the density of states): 59 s on 16 vCPUs (Intel Xeon)."]}}